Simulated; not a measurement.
{"material": "amorphous N₅₅Si₄₅ at 2.443 g/cm³", "nominal_atomic_percent": {"N": 55.0, "Si": 45.0}, "how_its_cells_were_made": "Learned potentials (NEPs) cooled 6 melts of about 100 atoms (starting temperature 4200 to 5000 K) at 7.4 to 34 K/ps, at the stated density. Of several coolings of each, the amorphous one of lowest energy was annealed by the learned potential PET-MAD. The amorphous ones were 5 from NEP89 and 1 from the NEP fitted to PBEsol. VASP, in r²SCAN+rVV10 without spin, then relaxed each glass's atoms at 0 K. Springs hindered gas molecules from forming while it was hot. The density is an input. So fast a quench leaves far more dangling bonds than a real film has, and the composition may really crystallise or unmix.", "cells": 6, "density": {"method": "It's an input.", "g_per_cm3": 2.44}, "pressure": {"method": "The static pressure at that density, in r²SCAN+rVV10 by our DFT code.", "known_error": "It was within 1.5 GPa of VASP's in 19 films. It depends on the quench, and isn't a prediction of a deposited film's stress.", "gpa": -7.2}, "thermal_conductivity": {"method": "Calculated by the harmonic theory of Allen and Feldman, in r²SCAN+rVV10 without spin, by our plane-wave PAW DFT code. That relaxed each cell's atoms again at its volume, to 0.003 eV/Å, and found its force constants by perturbation theory, at 500 eV and the k-point (¼, ¼, ¼). They were interpolated to 4×4×4 wavevectors, with the long-ranged forces of the Born charges. A mode's diffusivity sums its couplings to the others by the heat flux, and we gave that sum's delta function a Gaussian's standard deviation of 1.7 to 1.8 meV, which is four spacings of the lower half of the modes. The modes have Bose–Einstein statistics, and the structure is frozen at every temperature. Anharmonicity, the long free paths of sound waves, any electrons' heat and a film's interfaces are left out.", "known_error": "It failed its check, and can read far too low. For 17 films of silicon nitride, silicon and carbon at room temperature, it gave a median 0.7 of the measured value, and 0.4 to 1.0 for eight in ten. It told them apart no better than one constant does. Hydrogenated silicon came out at a third of the measured value, and a bulk diamond-like carbon at under a tenth. Three carbon films read 0.8 to 1.5 at room temperature, and 0.4 to 0.9 at 100 K.", "numerical_tests": "In tests on ten networks' cells, more k-points moved the value at 300 K by 1% or less, and the Born charges' forces by up to 3%. Twice the atoms raised silicon's by 11%. VASP's force constants, with our own sum, agreed within about 1% in one cell.", "cautions": ["Some of these results are doubtful; see the notes after them."], "at_300_k_w_per_m_k": 1.07, "its_standard_error_over_the_cells": 0.02, "by_cell_at_300_k_w_per_m_k": {"1": 1.03, "2": 1.05, "3": 1.07, "4": 1.01, "5": 1.14, "6": 1.1}, "thermal_diffusivity_at_300_k_mm2_per_s": 0.612, "by_temperature_w_per_m_k": {"100 K": 0.402, "150 K": 0.641, "200 K": 0.825, "250 K": 0.962, "300 K": 1.07, "400 K": 1.2, "500 K": 1.29, "600 K": 1.34}, "notes_on_the_results": {"cautions": ["In every cell, halving or doubling the Gaussian changes the value at 100 K by 11 to 18%."]}}, "minimum_thermal_conductivity": {"method": "Cahill and Pohl's formula, for comparison, with the speeds of sound from Voigt's averages of VASP's r²SCAN+rVV10 elastic constants. For those a learned potential proposed how the ions follow a strain.", "known_error": "For 17 films, the value at 300 K was a median 0.75 of the measured one, and 0.55 to 1.5 for eight in ten. It told them apart no better than one constant does.", "longitudinal_and_transverse_speeds_km_per_s": [8.97, 5.46], "at_300_k_w_per_m_k": 1.4, "at_high_temperature_w_per_m_k": 1.9}, "thermodynamics": {"method": "Our harmonic sums over the same r²SCAN+rVV10 modes of our DFT code, at constant volume.", "known_error": "They weren't checked against measurements. They leave out anharmonicity, expansion, the glass transition and the configurational entropy.", "heat_capacity_j_per_g_k": {"100 K": 0.174, "150 K": 0.331, "200 K": 0.479, "250 K": 0.607, "300 K": 0.713, "400 K": 0.869, "500 K": 0.969, "600 K": 1.03}, "vibrational_entropy_at_300_k_j_per_k_and_mole_of_atoms": 10.9, "zero_point_energy_mev_per_atom": 104.0}, "vibrations": {"method": "Our sums over the same harmonic r²SCAN+rVV10 modes and Allen–Feldman diffusivities of our DFT code, with the cells pooled. A participation ratio is 1 where all atoms share a mode's energy equally.", "known_error": "They weren't checked against measurements. In four cells of various glasses, VASP's wavenumbers agreed within about 5 cm⁻¹ (root mean square). So small a cell describes the lowest band poorly, and overstates a localised mode's participation ratio.", "columns": ["per cent of the modes", "their mean diffusivity in mm²/s", "per cent of the conductivity at 300 K", "their mean participation ratio at Γ", "per cent of the infrared intensity at Γ, by the Born charges of every cell"], "by_wavenumber_per_cm": {"0 to 100": [1.4, 2.232, 8.4, 0.07, 0.2], "100 to 200": [7.2, 1.044, 20.2, 0.43, 0.4], "200 to 300": [12.2, 0.73, 22.2, 0.5, 1.0], "300 to 400": [14.4, 0.642, 20.7, 0.49, 2.2], "400 to 500": [12.3, 0.517, 12.4, 0.47, 5.3], "500 to 600": [9.6, 0.425, 6.7, 0.43, 6.7], "600 to 700": [9.9, 0.28, 3.7, 0.36, 11.1], "700 to 800": [9.3, 0.198, 1.9, 0.25, 23.3], "800 to 900": [9.7, 0.242, 1.9, 0.25, 27.2], "900 to 1000": [7.3, 0.294, 1.3, 0.22, 13.3], "1000 to 1100": [4.6, 0.234, 0.5, 0.12, 5.5], "1100 to 1200": [1.6, 0.069, 0.0, 0.04, 2.2], "1200 to 1300": [0.5, 0.062, 0.0, 0.02, 1.4], "1300 to 1400": [0.1, 0.02, 0.0, 0.02, 0.2]}}, "dielectric_response": {"method": "Perturbation theory in r²SCAN+rVV10 by our DFT code, on a shifted 2×2×2 mesh, with the ions' part from the harmonic modes at Γ. One soft mode can dominate that part in a cell, so these are medians over every cell.", "known_error": "These weren't checked against measurements, and defect levels in a quenched cell's gap can inflate them. In 16 cells the electronic constant was a median 7% above that of a method in VASP, and the static one 11%.", "electronic_dielectric_constant": 4.14, "static_dielectric_constant": 7.99, "mean_born_charges_e": {"N": -2.43, "Si": 2.98}}, "notes_on_the_results": {"remarks": ["The cells that count have small voids, as 4% of their volume lies over 2.5 Å from any atom."]}, "run_times": ["r²SCAN+rVV10 relaxation, perturbation theory with a field and Allen–Feldman sums in our DFT code, 6 runs (98 to 102 atoms): 431 to 1,452 s each on 16 vCPUs (AMD EPYC, Intel Xeon)."]}